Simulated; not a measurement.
{"formula": "LaInTeO6", "space_group": "P-31c", "property": "refractive index and optical absorption", "method": {"name": "r²SCAN by independent particles, moved to HSE06's gap, without excitons, local fields, phonons or spin–orbit coupling", "program": "dft", "known_error": "In our tests on 54 crystals with direct gaps over 1.2 eV, it missed the refractive index measured below the gap by 3% on average, while Abbe numbers were about a quarter too high, and absorption near the edge was often only half the measured."}, "notes": ["If p, d or f levels of Te form a band edge, spin–orbit coupling mixes them, which can brighten a weak or forbidden transition, though not one that parity forbids. r²SCAN misplaces the f levels of La, so the transitions from or to them are unreliable.", "The remaining notes are on the crystal's structure and ground state.", "The gap in r²SCAN is typically 20 to 30% too narrow, by our tests."], "values": {"refractive_index_at_long_wavelengths": 1.87, "electronic_permittivity": 3.5, "refractive_index_at_589_nm": 1.9, "refractive_index_at_589_nm_by_polarisation": {"across c": 1.91, "along c": 1.88}, "birefringence_at_long_wavelengths": 0.029, "birefringence_at_589_nm": 0.03, "abbe_number": 43, "onset_of_direct_absorption_at_1_per_μm_eV": 5.3, "onset_above_band_gap_eV": 0.53, "onset_of_direct_absorption_at_10_per_μm_eV": 5.78, "direct_absorption_at_589_nm_per_μm": 0, "efficiency_of_an_ideal_solar_cell_0.5_μm_thick_by_direct_absorption_percent": 0.0}, "structure": {"cell": {"a": 5.41, "c": 10.24}, "sites": [["La", "2b", 0, 0, 0], ["In", "2c", "1/3", "2/3", 0.25], ["Te", "2d", "2/3", "1/3", 0.25], ["O", "12i", 0.0322, 0.381, 0.6424]], "relaxed_in": "r²SCAN", "starting_structure": "a calculated one from the Alexandria database"}, "ground_state": {"method": "r²SCAN", "program": "dft", "energy_above_hull_meV_per_atom": 11, "magnetic_order": "none"}, "notes_on_the_results": {"notes": ["Every transition is moved up by 1.07 eV, which makes the least direct gap 4.81 eV, as in HSE06. The band gap in HSE06 is 4.77 eV, and without phonons nothing is absorbed between the two.", "The transition across r²SCAN's least direct gap, at Γ, is weak: its Kane energy 2|p|²/m is 0.08 eV, as a mean over polarisations (0.12 across c and 0.00 along c). That is summed over the 2 transitions within about 0.03 eV of the lowest. The first transition at that point whose mean Kane energy is 1 eV or more lies 0.90 eV higher.", "Direct absorption that is under 1 per μm, but can still matter in a thick piece, begins at the least direct gap of 4.81 eV.", "The polarisations' onsets lie close together: their spread, from where one reaches 1 per μm to where all do, is 0.06 eV.", "Up to 12 eV, the mean ε₂, smoothed, has peaks of 2.2 at 6.9 eV, 4.1 at 8.4 eV, 4.4 at 9.5 eV and 5.5 at 10.2 eV.", "The onsets share the error of HSE06's gap. In our tests on crystals other than halides to which it gave 4 to 6 eV, HSE06 missed 14 measured band gaps by 0.4 eV on average, nearly always too narrow, and 28 edges of absorption by as much, either way."]}, "run_times": {"this_property": ["HSE06 single point with band energies (18 atoms, 32 k-points, bands at 1 k-point): 26 s on 16 vCPUs (AMD EPYC).", "r²SCAN single point with independent-particle optics, 2 runs (18 atoms, 75 k-points): 17 s (1 k-point for the optics, 56 empty bands) and 6.8 min (80 empty bands) on 4 vCPUs (AMD EPYC).", "Together these used 35 vCPU-minutes."]}}